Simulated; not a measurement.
{"formula": "AgAlSe2", "space_group": "P4_2/m", "property": "orbital make-up of the electronic states", "method": {"name": "r²SCAN+rVV10, with Löwdin's projections of the states", "program": "our DFT code", "known_error": "In our tests on 61 crystals, our DFT code and VASP agreed within 0.05 eV on a centre and 1 point on a share nine times in ten, but another choice of orbitals often changes a share by 10 to 60% of itself, and typically moves a centre by 0.1 eV, or by 0.3 for an early metal's d and 0.7 for a metal's p."}, "notes": ["Our DFT code projects the states on free atoms' orbitals, made orthogonal by Löwdin's method, and our own script averages over energy, so counts and shares are approximate.", "A shell's centre is the mean energy of the middle 80% of its filled states, over all its element's atoms, and its marks are the means around their 10% and 90% points. Its count includes its share of the bonds, so a formally empty shell has one too.", "Energies are from the valence-band top, and states are counted down to −12 eV, or −17 for Al 3p and Se 4p. A shell may have gaps between its marks, so its centre is a mean and needn't be a level. Weight in a distant band can pull a mark far out, and the centre too.", "The shares of the highest filled and the lowest empty state are means over any states that are degenerate with them. Those within 0.3 eV can differ, since a flatter band nearby can outweigh that state.", "These states are calculated without spin–orbit coupling, which would split Se 4p.", "The remaining notes are on the crystal's structure and ground state.", "r²SCAN+rVV10 puts Cu's and Ag's filled d levels too high, so such a compound's gap is typically 0.6 to 1.1 eV too narrow, and can close."], "caution": "Some of these results are doubtful; see the notes after them.", "structure": {"cell": {"a": 6.095, "c": 6.073}, "sites": [["Ag", "2c", 0, 0.5, 0], ["Al", "2e", 0, 0, 0.25], ["Se", "4j", 0.2521, 0.177, 0]], "relaxed_in": "r²SCAN+rVV10", "starting_structure": "a calculated one from the Open Quantum Materials Database"}, "values": {"filled_shells": {"Ag 4d": {"electrons_per_atom": 9.8, "centre_eV": -2.96, "lower_mark_eV": -4.1, "upper_mark_eV": -1.7}, "Al 3p": {"electrons_per_atom": 1.7, "centre_eV": null, "lower_mark_eV": null, "upper_mark_eV": -1.5}, "Se 4p": {"electrons_per_atom": 4.6, "centre_eV": -2.35, "lower_mark_eV": -4.8, "upper_mark_eV": -0.7}}, "shares_within_0.3_eV_of_the_valence_band_top_percent": {"Se 4p": 62, "Ag 4d": 21, "Al 3p": 2, "the rest": 15}, "shares_within_0.3_eV_of_the_conduction_band_bottom_percent": {"Se 4p": 18, "Al 3p": 10, "Ag 4d": 4, "the rest": 67}, "shares_of_the_highest_filled_state_percent": {"Se 4p": 64, "Ag 4d": 21, "Al 3p": 1, "the rest": 14}, "shares_of_the_lowest_empty_state_percent": {"Se 4p": 22, "Ag 4d": 8, "the rest": 69}}, "ground_state": {"method": "r²SCAN+rVV10", "program": "our DFT code", "energy_above_hull_meV_per_atom": 97, "magnetic_order": "none"}, "notes_on_the_results": {"notes": ["Part of Al 3p lies far down, among the s bands, which pull its lower mark down to −12.8 eV, and can pull its centre too, which comes out at −5.84 eV, so neither is given as a value.", "The rest of the states lies in shells that aren't named, such as most elements' outer s, or in no orbital, as between the atoms. At the conduction-band bottom it is so large that the named shells are a poor description. Most metals' empty p shells aren't projected on, so their neighbours' counts and shares take in part of that weight.", "The remaining notes are on the crystal's structure and ground state.", "The crystal lies 97 meV per atom above another structure of this formula, a measured one (COD 1509160) in space group I-42d."]}, "run_times": {"this_property": ["Our DFT code, r²SCAN+rVV10 single point with density of states (8 atoms, 4×4×4 k-mesh, 9×9×9 k-mesh for the density of states): 9 s on 16 vCPUs (AMD EPYC)."]}}